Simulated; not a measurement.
{"formula": "Sc5Ga4", "space_group": "C2/m", "property": "Bader charges", "method": {"name": "r²SCAN, with Bader's analysis of the density", "program": "our DFT code", "known_error": "In our tests on over 100 crystals, our DFT code's and VASP's mean charges of an element differed by 0.01 e in the median, and by about 0.3 e at most, in perchlorates, where our DFT code's match a calculation with all the electrons."}, "notes": ["Sites are numbered by element in the order of the structure's list, and are given only where an element's atoms differ by 0.05 e or more.", "A Bader charge is not an oxidation state: in a salt it's usually smaller, and in an alloy it also counts how the atoms share the space.", "Our own script averages the atoms' charges, and gives any maximum of the density on a bond between two like atoms of a non-metal or metalloid to those atoms.", "Electrons between the atoms, as in an electride, count as an atom's unless the density has a maximum there."], "values": {"mean_charges_e": {"Sc": 1.42, "Ga": -1.77}, "charges_of_unlike_sites_e": {"Sc1": 1.27, "Sc2": 1.48, "Sc3": 1.43, "Ga1": -1.59, "Ga2": -1.96}, "mean_basin_volumes_Å3": {"Sc": 13.3, "Ga": 29.2}}, "structure": {"cell": {"a": 10.144, "b": 4.185, "c": 9.372, "beta": 112.96}, "sites": [["Sc", "2a", 0, 0, 0], ["Sc", "4i", 0.0954, 0, 0.3883], ["Sc", "4i", 0.244, 0, 0.8249], ["Ga", "4i", 0.3741, 0, 0.3891], ["Ga", "4i", 0.4477, 0, 0.1607]], "relaxed_in": "r²SCAN", "starting_structure": "a calculated one from the Alexandria database"}, "ground_state": {"method": "r²SCAN", "program": "our DFT code", "energy_above_hull_meV_per_atom": 39, "magnetic_order": "none"}, "notes_on_the_results": {"notes": ["The remaining notes are on the crystal's structure and ground state.", "Another structure of this formula, one from OQMD in space group P2_1/c, lies 24 meV per atom below the crystal."]}, "run_times": {"this_property": ["Our DFT code, r²SCAN single point with Bader charges (9 atoms, 540 k-points): 15 s on 16 vCPUs (AMD EPYC)."]}}